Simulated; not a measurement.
{"formula": "C10H12Cl2O4", "space_group": "P2_1/c", "property": "effective masses", "method": {"name": "r²SCAN+rVV10 without spin–orbit coupling or phonons, as the bare bands' conductivity masses, averaged over each edge's carriers at 300 K", "program": "The DFT code and BoltzTraP2 26.3.1"}, "notes": ["A carrier's mass is the harmonic mean over directions.", "The distance to the next band is the least at one k-point, among the states within 0.1 eV of the edge.", "A density-of-states mass gives the effective density of states at 300 K, and can lie under the conductivity mass where a band isn't parabolic.", "Values are capped at 50 mₑ. A heavier mass is only rough, and the interpolation's noise can make it far too light.", "Coordinates of k are in the reciprocal axes of the conventional cell.", "The remaining notes are on the crystal's structure and ground state.", "In a crystal of molecules, the gap in r²SCAN+rVV10 was typically 35 to 45% narrower than by G₀W₀ in our tests."], "structure": {"cell": {"a": 13.525, "b": 5.362, "c": 7.751, "beta": 98.11}, "sites": [["C", "4e", 0.0134, 0.1179, 0.0415], ["C", "4e", 0.0917, 0.1602, 0.1665], ["C", "4e", 0.1648, 0.5269, 0.7408], ["C", "4e", 0.3105, 0.5854, 0.942], ["C", "4e", 0.3589, 0.0279, 0.6089], ["H", "4e", 0.0344, 0.7747, 0.5014], ["H", "4e", 0.1048, 0.1526, 0.7173], ["H", "4e", 0.2786, 0.7655, 0.9692], ["H", "4e", 0.3055, 0.0708, 0.6971], ["H", "4e", 0.3638, 0.6111, 0.8502], ["H", "4e", 0.4169, 0.5955, 0.172], ["O", "4e", 0.1679, 0.7463, 0.7013], ["O", "4e", 0.2323, 0.0782, 0.3642], ["Cl", "4e", 0.4212, 0.1833, 0.0708]], "relaxed_in": "r²SCAN+rVV10", "starting_structure": "a measured one from the Crystallography Open Database"}, "values": {"electron_mass_mₑ": 4.1, "electron_masses_by_direction_mₑ": {"along c": 1.8, "along b": 6.4, "normal to the bc plane": "over 50"}, "electron_density_of_states_mass_mₑ": 4.6, "effective_density_of_conduction_states_at_300_K_per_cm3": 2.5e+20, "conduction_bottom_at": "zone-boundary point k = (0.5, 0, 0)", "distance_to_the_next_conduction_band_eV": 0.28, "hole_mass_mₑ": 14, "hole_masses_by_direction_mₑ": {"along c": 9.5, "along b": 9.8, "normal to the bc plane": "over 50"}, "hole_density_of_states_mass_mₑ": 11, "effective_density_of_valence_states_at_300_K_per_cm3": 8.7e+20, "valence_top_at": "Γ", "distance_to_the_next_valence_band_eV": 0.0}, "ground_state": {"method": "r²SCAN+rVV10", "program": "dft", "energy_above_hull_meV_per_atom": 247, "magnetic_order": "none"}, "notes_on_the_results": {"notes": ["Electrons, whose edge lies at the zone-boundary point k = (0.5, 0, 0): 1.75 mₑ along c, 6.38 along b and 1300 normal to the bc plane, with a harmonic mean of 4.12. Their density-of-states mass, with all bands and valleys, is 4.65 mₑ. At the edge's own wavevector, the next band lies 0.55 eV higher. Among the states within 0.1 eV of the edge, that vertical distance falls to about 0.28 eV.", "The valence band comes within 0.02 eV of its top at the zone-boundary point k = (0.5, 0, 0) too.", "Holes, whose edge lies at Γ: 9.47 mₑ along c, 9.76 along b and 2300 normal to the bc plane, with a harmonic mean of 14.4. Their band comes within 0.02 eV of that edge at the zone-boundary point k = (0.5, 0, 0), where the gap counts as direct. Their density-of-states mass, with all bands and valleys, is 10.7 mₑ. At the edge's own wavevector, the next band lies 0.16 eV lower. Among the states within 0.1 eV of the edge, that vertical distance falls to zero.", "The remaining notes are on the crystal's structure and ground state.", "Its volume ends 7% smaller than in the measured structure from which it began. The calculation leaves out thermal and zero-point expansion."], "on_the_method": {"known_error": "We have no test on crystals of molecules or on bands as narrow as its electrons' and holes', whose masses depend strongly on the functional, and whose real carriers often hop as small polarons."}}, "run_times": {"this_property": ["r²SCAN+rVV10 single point with band energies, 5 runs (56 atoms, 18 k-points): from 11 s (bands at 39 k-points) to 46 s (bands at 320 k-points) on 16 vCPUs (AMD EPYC), summing to 2.5 min.", "BoltzTraP2, band interpolation and Boltzmann transport (56 atoms, 6 bands, 250 irreducible k-points): 5 s on 4 vCPUs (AMD EPYC).", "Together these used 40 vCPU-minutes."]}}